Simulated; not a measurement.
{"formula": "YTiO3", "space_group": "Pnma", "property": "the thermal expansion, the Grüneisen parameter, and the volume and bulk modulus when warm", "method": {"name": "quasi-harmonic phonons, starting from the crystal as relaxed in r²SCAN+U (U = 1.4 eV on Ti)", "program": "The DFT code; the learned potential PET-OMat", "settings": {"functional": "PBEsol", "axes": false}, "run_in": "PBEsol", "by_quantity": ["bulk modulus: PBEsol, Reuss's bound at 300 K, on the crystal relaxed again in that", "Grüneisen parameter: PBEsol, quasi-harmonic to first order, at 300 K, on the crystal relaxed again in that", "heat capacity: PBEsol, quasi-harmonic to first order, at constant pressure, with the electrons' part, if any, at 300 K, on the crystal relaxed again in that", "linear thermal expansion: PBEsol, quasi-harmonic to first order, at 300 K, on the crystal relaxed again in that; a mean over directions", "mean linear thermal expansion: PBEsol, quasi-harmonic to first order, on the crystal relaxed again in that; a mean over directions"], "in_general": "Phonons at a few wavevectors are calculated with the crystal pulled and pushed, after relaxing it in the chosen functional. Grüneisen's relation gives the expansion, at the volume of 0 K. Further anharmonicity and magnetic disorder are left out. For 50 simple crystals at 300 K, PBEsol and r²SCAN were typically 5–10% off measurement, and one time in ten a quarter off (Adachi, 2009; Corruccini and Gniewek, 1961; others). The DFT code gives the forces and stresses. Our own scripts take the compliance and the phonons by finite differences, and sum over the modes. Learned potentials, on structures that they relaxed, usually guide the choice of wavevectors and swelling.", "caveats": ["Learned potentials only chose its wavevectors and screened its stability.", "This first-order formula was chosen here over the full quasi-harmonic one because it matched measured expansions better, and this crystal may have been among those compared."]}, "values": {"mean_linear_thermal_expansion_at_300_K_by_PBEsol_in_10⁻⁶/K": 8.2, "mean_linear_thermal_expansion_from_300_to_1000_K_by_PBEsol_in_10⁻⁶/K": 9.5, "mean_Grüneisen_parameter_at_300_K_by_PBEsol": 1.57, "thermal_pressure_coefficient_at_300_K_by_PBEsol_in_MPa/K": 4.7, "Reuss_bulk_modulus_at_300_K_by_PBEsol_in_GPa": "187.9 (and 195.8 at 0 K without vibrations)", "heat_capacity_at_constant_pressure_at_300_K_by_PBEsol_in_J/(K·mol_of_atoms)": 20.7, "volume_at_300_K_with_vibrations_by_PBEsol_in_Å³_per_atom": "11.39 (and 11.27 without them)", "mean_linear_thermal_expansion_at_300_K_in_the_full_quasi-harmonic_approximation_by_PBEsol_in_10⁻⁶/K": 8.5, "share_of_the_positive_part_of_the_expansion_at_300_K_that_modes_with_a_negative_Grüneisen_parameter_cancel_by_PBEsol_in_%": 0}, "structure": {"cell": {"a": 5.725, "b": 7.613, "c": 5.332}, "sites": [["Y", "4c", 0.0749, 0.25, 0.4768], ["Ti", "4a", 0, 0, 0], ["O", "4c", 0.4553, 0.25, 0.625], ["O", "8d", 0.1894, 0.5585, 0.6903]], "relaxed_in": "r²SCAN+U (U = 1.4 eV on Ti)", "starting_structure": "a measured one from the Crystallography Open Database"}, "notes_on_the_results": {"notes": ["Thermal expansion, quasi-harmonic to first order, in the DFT code with PBEsol, after relaxing the crystal again in that method, to 11.27 Å³ per atom. There it has lost its gap, so these are the phonons of another electronic state. Its largest moment there is 0.60 μB, where r²SCAN+U gave 0.68. The phonons are frozen waves at one special wavevector, in a supercell of 40 atoms, with the crystal pulled and pushed by up to 0.8%. The wavevectors were chosen by the learned potential PET-OMat, which gives 8.1 × 10⁻⁶/K for the mean coefficient, on a structure that the potential relaxed and DFT didn't. In our tests such a set typically missed a denser one's mean coefficient by 1%, and one time in ten by 4%.", "At 300 K the mean linear coefficient is 8.2 × 10⁻⁶/K. The mean coefficient is 3.1 at 100 K, 6.5 at 200 K, 9.0 at 400 K, 9.4 at 500 K, 9.8 at 700 K, 10.0 at 1000 K and 10.0 at 1300 K, and averages 9.5 from 300 to 1000 K. The modes and the stiffness are kept as at 0 K, so a real crystal's coefficient usually rises further when hot.", "At 300 K the coefficient is the mean Grüneisen parameter, 1.57, times the heat capacity, 3.00 J/(K cm³), over three times the bulk modulus, 190.7 GPa by Reuss's bound, all at the volume that zero-point motion gives at 0 K. The first two multiply to the thermal pressure coefficient, by which the pressure rises at fixed volume: 4.70 MPa/K. The full quasi-harmonic approximation, which lets the crystal soften as it swells and here, as a simplification, takes each frequency as a straight line in the strain, gives 8.5 × 10⁻⁶/K, which is no surer.", "The lowest third of the modes, at 166 cm⁻¹ on average and with 52% of their kinetic energy on Y, have a Grüneisen parameter of 1.75, and add 3.5 × 10⁻⁶/K to the mean coefficient. For the middle third (318 cm⁻¹, 55% on O) those are 1.20 and 2.1, and for the highest (475 cm⁻¹, 93% on O) 1.88 and 2.6. In our test, a finer set of wavevectors typically moved such a parameter by under 0.1, but by up to 0.4, and a frequency by up to 6%. No mode at these wavevectors has a negative Grüneisen parameter.", "Zero-point motion changes the static crystal's volume by +0.72%, and warming to 300 K by a further +0.41%, which makes 11.39 Å³ per atom. That takes the bulk modulus from the static crystal's 195.8 GPa to 187.9. The heat capacity at 300 K is 20.5 J/(K·mol of atoms) at constant volume, and 20.7 at constant pressure. Of each, 0.3 is the electrons'.", "The calculated modes' frequencies follow, in cm⁻¹ at the volume of 0 K, with each one's Grüneisen parameter under an even pressure in brackets. At q = (1/2, 1/2, 0): 4 × 93 (2.34), 4 × 118 (1.30), 4 × 155 (1.17), 4 × 214 (2.07), 4 × 248 (1.88), 4 × 268 (1.18), 4 × 283 (1.05), 4 × 307 (1.06), 4 × 360 (1.46), 4 × 374 (1.28), 4 × 398 (1.64), 4 × 466 (1.93), 4 × 485 (2.04), 4 × 501 (1.61), 4 × 526 (2.24). Here q is in the reciprocal axes of the conventional cell.", "In DFT the crystal is stable at the wavevectors that were calculated, near the volume that zero-point motion gives it, and hasn't been tested elsewhere. The electrons are smeared by 0.25 eV, which can hide an instability that comes from states near the Fermi level. The crystal is stable throughout the zone in the learned potential PET-OMat, on a structure that the potential relaxed and DFT didn't. Left out are defects, melting and other changes of phase, and any anharmonicity beyond the modes' shift with strain. The spins keep their order at 0 K, so what its loss does to the volume, which makes Invar and other magnets shrink, is left out too."], "on_the_method": {"caveats": ["The wavevectors were chosen by the learned potential PET-OMat, which gives 8.1 × 10⁻⁶/K for the mean coefficient, on a structure that the potential relaxed and DFT didn't. In our tests such a set typically missed a denser one's mean coefficient by 1%, and one time in ten by 4%.", "For the middle third (318 cm⁻¹, 55% on O) those are 1.20 and 2.1, and for the highest (475 cm⁻¹, 93% on O) 1.88 and 2.6. In our test, a finer set of wavevectors typically moved such a parameter by under 0.1, but by up to 0.4, and a frequency by up to 6%."]}}, "run_times": {"this_calculation": ["PBEsol single point, 25 runs (20 atoms, spin-polarised): from 13 s (36 k-points) to 43 s (180 k-points) on 4 vCPUs, summing to 15 min.", "PBEsol single point (20 atoms, 420 k-points, spin-polarised): 6 s on one H100 GPU.", "PBEsol single point, 16 runs (40 atoms, 60 k-points, spin-polarised): 54 s to 3.5 min each on 16 vCPUs, summing to 25 min.", "PBEsol relaxation (20 atoms, 180 k-points, spin-polarised, 7 steps): 9.3 min on 4 vCPUs (Intel Xeon Platinum 8175M).", "The learned potential PET-OMat, relaxation, and quasi-harmonic phonons in supercells (20-atom unit cell): 95 s on 4 vCPUs (AMD EPYC).", "Together these used 8.3 vCPU-hours and 6 s of an H100."]}}